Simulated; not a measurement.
{"formula": "Ba2PdO2F2", "space_group": "I4/mmm", "property": "relaxed structure and formation energy", "method": {"name": "r²SCAN", "program": "dft", "known_error": "On oxides and halides in our tests, it missed measured formation enthalpies by 0.07 eV per atom and volumes by 1% on average. Its competing phases and elements may have used any of our builds. Put on one zero, their energies agreed within 0.13 meV per atom in nine of ten, but about one magnetic run in fifty ended in another state."}, "notes": ["A learned potential took the relaxation's first steps, and DFT finished it. No distortion of lower symmetry was looked for, except any that an order of spins or orbitals brings, so the crystal may be unstable against one.", "The hull is built from a list of measured and predicted phases of these elements, in the same method. Most of those were relaxed by a learned potential and then loosely by DFT, which in a few left the potential's cell as it was.", "In our tests the cohesive energies of 22 transition metals missed by 0.4 eV per atom on average, and a compound carries its elements' errors in proportion.", "The states at the Fermi level are averaged over about 0.1 eV.", "The formation energy is relative to bcc Ba, fcc Pd (ferromagnetic in r²SCAN, unlike the real metal; the moments lower that metal by about 10 meV per Pd atom), O₂ molecules and F₂ molecules.", "Our list of phases has no other structure of this formula, so none was compared.", "Without a U, r²SCAN can turn an insulating oxide or halide with moments into a metal.", "r²SCAN can give a metal moments that are too large, or that the real one lacks, and can choose the wrong order."], "caution": "Some of these results are doubtful; see the notes after them.", "values": {"formation_energy_eV_per_atom": -2.769, "energy_above_hull_meV_per_atom": 66, "cohesive_energy_eV_per_atom": 5.0, "band_gap_eV": 0.0, "states_at_fermi_level_per_eV_per_atom": 0.36, "unenhanced_sommerfeld_coefficient_mJ_per_K2_per_mol_of_atoms": 0.84, "density_g_per_cm3": 6.18, "volume_Å3_per_atom": 17.32, "magnetic_order": "ferromagnetic", "kind_of_order_is_decided_in_this_method": false, "net_moment_μB_per_formula_unit": 0.16, "dimensions_of_bonding": 3, "is_polar": false, "nearest_neighbours_Å": {"Pd–O": 2.08, "Ba–F": 2.63}, "neighbours": {"Ba": "4 F at 2.63 Å and 4 O at 2.81 Å [BaF₄O₄ cube]", "Pd": "4 O at 2.08 Å [PdO₄ square]", "O": "2 Pd at 2.08 Å (180° apart) and 4 Ba at 2.81 Å", "F": "4 Ba at 2.63 Å"}, "shortest_distances_of_other_pairs_Å": {"Ba–Pd": 3.49, "Ba–Ba": 3.78}, "lowest_mixture_of_other_formulas": [{"formula": "BaPdO2", "space_group": "Pnma", "share_of_atoms": 0.571, "formation_energy_eV_per_atom": -1.825, "structure_is_from": "our own calculations"}, {"formula": "BaF2", "space_group": "Fm-3m", "share_of_atoms": 0.429, "formation_energy_eV_per_atom": -4.183, "structure_is_from": "the Materials Project"}], "energy_above_that_mixture_meV_per_atom": 66}, "measured": ["Measured at an unlisted temperature: a = 4.140 Å and c = 14.046 Å (Chemical Communications, page 1580, 2003; COD 7117865). The relaxed volume is 0.7% larger. In the measured cell, the relaxed fractional coordinates put every atom within 0.01 Å of its measured place.", "Measured: volume 17.19 Å³/atom (diffraction)."], "structure": {"cell": {"a": 4.158, "c": 14.028}, "sites": [["Ba", "4e", 0, 0, 0.3653], ["Pd", "2a", 0, 0, 0], ["O", "4c", 0, 0.5, 0], ["F", "4d", 0, 0.5, 0.25]], "relaxed_in": "r²SCAN", "before_relaxation": {"source": "a measured one from the Crystallography Open Database", "space_group": "I4/mmm", "cell": {"a": 4.14, "c": 14.046}, "sites": [["Ba", "4e", 0, 0, 0.3652], ["Pd", "2a", 0, 0, 0], ["O", "4c", 0, 0.5, 0], ["F", "4d", 0, 0.5, 0.25]]}}, "notes_on_the_results": {"notes": ["Its moments are too faint for the states to be ranked, so the kind of order isn't decided.", "Through its 4 O and 4 F, Ba shares a face with 1 Ba, edges with 8 Ba and 4 Pd, and corners with 4 Ba. Through its 4 O, Pd shares edges with 8 Ba, and corners with 4 Pd (Pd–O–Pd 180°).", "The relaxed crystal is itself among the listed phases, one from the Materials Project, and the Materials Project or the COD lists a sample in its space group."]}, "run_times": {"relaxation_and_ground_state": ["r²SCAN single point, 9 runs: from 6 s (7 atoms, 243 k-points, light settings) to 25 s (7 atoms, 800 k-points, spin-polarised) on 4 vCPUs (AMD EPYC), summing to 1.9 min.", "r²SCAN single point (14 atoms, 144 k-points, spin-polarised, light settings): 7 s on 16 vCPUs (AMD EPYC).", "r²SCAN relaxation, 2 runs (7 atoms, 400 k-points, spin-polarised, 5 steps): 11 to 12 s each on 16 vCPUs (AMD EPYC).", "r²SCAN single point with band energies (7 atoms, 800 k-points, bands at 172 k-points, spin-polarised): 18 s on 16 vCPUs (AMD EPYC).", "Together these used 20 vCPU-minutes."]}}